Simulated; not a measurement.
{"material": "amorphous Hf₉₀Al₅Si₅ oxynitride with 50% N", "nominal_atomic_percent": {"Al": 1.94, "Hf": 34.88, "N": 30.62, "O": 30.62, "Si": 1.94}, "how_its_cells_were_made": "The learned potential PET-MAD-S 1.6 cooled 6 melts of about 98 atoms (starting temperature 4400 to 4500 K) at 97 to 300 K/ps, with its pressure corrected to DFT's, to 45% of their starting temperature, and then to 300 K in a few ps. VASP, in r²SCAN+rVV10 without spin, then relaxed each glass's atoms and volume at 0 K. Springs kept the hot anions from pairing. So fast a quench leaves more disorder than a real glass has, and the composition may really crystallise or unmix.", "cell": "Number 4 of 6. One cell's values scatter about the glass's.", "atoms_in_the_cell": {"Al": 2, "Hf": 34, "N": 30, "O": 30, "Si": 2}, "structure": {"method": "A learned potential's quench, last relaxed in r²SCAN+rVV10 by our DFT code.", "cubic_cell_side_angstrom": 10.655, "positions_angstrom": {"Al": [[5.11, 2.88, 6.54], [9.98, 3.06, 0.83]], "Hf": [[8.57, 5.2, 9.89], [6.06, 7.3, 1.8], [9.58, 7.46, 7.48], [3.06, 7.08, 6.74], [7.82, 2.29, 4.45], [6.46, 4.35, 1.7], [10.5, 8.49, 1.09], [4.02, 5.74, 4.08], [3.13, 3.72, 1.25], [2.78, 1.5, 4.36], [10.36, 0.67, 3.57], [2.92, 9.14, 3.48], [9.15, 5.67, 2.17], [0.94, 9.41, 6.52], [1.03, 5.69, 9.27], [2.38, 0.67, 1.15], [2.45, 4.03, 6.23], [5.13, 9.77, 10.27], [4.86, 5.21, 9.37], [5.38, 1.51, 1.73], [10.57, 1.84, 6.55], [7.84, 0.07, 6.75], [6.09, 9.85, 4.16], [6.07, 2.43, 9.3], [2.63, 1.91, 8.57], [8.08, 4.45, 6.9], [4.45, 10.62, 7.11], [8.05, 0.0, 0.99], [2.24, 8.97, 9.38], [10.18, 0.22, 9.3], [8.2, 7.49, 4.48], [6.29, 7.58, 7.22], [2.93, 6.87, 1.22], [0.73, 6.95, 4.18]], "N": [[10.04, 7.81, 5.53], [8.37, 4.08, 1.04], [4.27, 7.73, 2.79], [4.72, 6.63, 8.04], [7.29, 5.93, 2.99], [1.12, 0.42, 8.0], [7.18, 8.94, 5.68], [1.74, 0.2, 3.02], [2.31, 5.09, 2.65], [9.07, 6.94, 0.42], [3.55, 2.21, 2.58], [3.79, 8.13, 10.46], [10.53, 4.41, 10.3], [6.79, 8.77, 0.45], [6.49, 0.87, 10.63], [9.13, 9.4, 10.27], [4.4, 3.4, 8.28], [5.13, 3.24, 0.42], [3.76, 0.24, 9.05], [3.54, 1.75, 6.4], [2.29, 5.81, 5.21], [7.8, 7.32, 8.68], [10.41, 5.11, 3.64], [2.03, 8.41, 5.08], [4.19, 10.47, 1.38], [7.19, 4.09, 8.72], [0.94, 7.76, 8.06], [1.39, 3.02, 4.66], [1.1, 10.03, 0.08], [9.08, 0.72, 5.24]], "O": [[6.38, 2.88, 3.05], [6.11, 1.34, 7.55], [9.5, 9.58, 7.54], [4.66, 5.4, 2.02], [0.8, 3.03, 1.96], [5.91, 9.43, 8.03], [1.54, 7.96, 2.39], [3.01, 5.28, 10.39], [4.3, 4.07, 5.29], [9.19, 2.12, 2.94], [6.86, 0.37, 2.67], [9.53, 1.43, 0.2], [6.49, 0.86, 5.21], [0.96, 0.48, 5.37], [6.34, 5.88, 0.14], [9.64, 10.02, 2.28], [7.73, 6.3, 6.15], [4.16, 10.28, 4.72], [2.32, 2.35, 10.53], [1.23, 7.24, 10.65], [9.25, 3.3, 5.81], [9.07, 1.41, 7.93], [1.18, 3.08, 7.57], [9.72, 7.54, 2.93], [2.33, 5.41, 7.77], [4.76, 7.09, 5.49], [6.7, 3.43, 5.89], [9.76, 5.46, 8.02], [7.09, 8.49, 3.09], [3.02, 9.12, 7.3]], "Si": [[8.06, 8.07, 10.2], [1.03, 4.06, 3.3]]}}, "density": {"method": "The volume that VASP's r²SCAN+rVV10 gave after the learned potential's quench.", "known_error": "It was 4% from the measured density (root mean square) in 45 oxide glasses and dense films.", "g_per_cm3": 9.72}, "thermal_conductivity": {"method": "Calculated by the harmonic theory of Allen and Feldman, in r²SCAN+rVV10 without spin, by our plane-wave PAW DFT code. That relaxed the cell's atoms again at its volume, to 0.003 eV/Å, and found its force constants by perturbation theory, at 500 eV and Γ. They were interpolated to 4×4×4 wavevectors, with the long-ranged forces of the Born charges. A mode's diffusivity sums its couplings to the others by the heat flux, and we gave that sum's delta function a Gaussian's standard deviation of 1.2 meV, which is four spacings of the lower half of the modes. The modes have Bose–Einstein statistics, and the structure is frozen at every temperature. Anharmonicity, the long free paths of sound waves, any electrons' heat and a film's interfaces are left out.", "known_error": "It usually reads low, and it failed its check on films. For about 55 bulk oxide glasses at room temperature, it gave a median 0.8 of the measured value, and 0.65 to 1.1 for eight in ten. About a quarter of those were measured as diffusivities, which we multiplied by our own heat capacities. For 19 oxide and nitride films the median was 0.8 too, but that range was 0.5 to 1.6, and it predicted the changes between one laboratory's films no better than assuming none. In–Zn and In–Ga–Zn oxides read 0.45 to 0.75, and no oxide of Hf or Zr could be checked. Other temperatures are nearly unchecked, and the cold values can be much lower still, as Si₃N₄'s was at 100 K.", "at_300_k_w_per_m_k": 0.819, "along_x_y_and_z_at_300_k_w_per_m_k": [0.804, 0.825, 0.828], "by_temperature_w_per_m_k": {"100 K": 0.395, "150 K": 0.542, "200 K": 0.662, "250 K": 0.752, "300 K": 0.819, "400 K": 0.904, "500 K": 0.952, "600 K": 0.981}}, "dielectric_response": {"method": "Perturbation theory in r²SCAN+rVV10 by our DFT code, on a shifted 2×2×2 mesh, with the ions' part from the harmonic modes at Γ. One soft mode can dominate that part in a cell.", "known_error": "These weren't themselves checked against measurements. In 356 oxide cells both constants were a median 2% above those of a method in VASP, whose static constant erred by about 25% against measured oxides. That one was 1.6 to 1.8 times too high for five of nine films with much La or Zr, and only 0.4 to 0.6 of the four highest measured constants, those of Nb₂O₅, SrTa₂O₆, LaLuO₃ and a bismuth borate.", "electronic_dielectric_constant": 5.94, "static_dielectric_constant": 25.3, "mean_born_charges_e": {"Al": 3.2, "Hf": 4.87, "N": -3.27, "O": -2.69, "Si": 3.44}}, "notes_on_the_results": {"remarks": ["1 of the 6 melts showed Bragg peaks at first, and ended amorphous only when cooled again, faster."]}, "run_times": ["r²SCAN+rVV10 relaxation, perturbation theory with a field and Allen–Feldman sums in our DFT code (98 atoms): 745 s on 16 vCPUs (AMD EPYC)."]}